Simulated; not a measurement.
{"reaction": "Zn(acac)2 + HF → ZnF(acac) + Hacac", "what": "Exchange of acac in bis(acetylacetonato)zinc with HF, in the gas", "ligands": {"acac": "acetylacetonato"}, "about": "Each species is calculated as one uncharged molecule in vacuum, in its lowest form found, whatever its form in a real solid, liquid or vapour. Molecules are chosen to fill series, and some have never been made.", "series": ["Exchange of acac in M(acac)2 with HF, in the gas", "Exchange of X in ZnX2 with HF, in the gas", "Exchange of acac in Zn(acac)2 with a co-reactant, in the gas"], "method": {"program": "The DFT code, in Gaussian basis sets, with all electrons and scalar relativity (X2C).", "structures": "Shapes, conformers and spins were searched with the learned potential OrbMol-v2. The lowest few of each spin were then relaxed in PBE0-D3(BJ), which also gave the harmonic vibrations. That used x2c-TZVPPall on C and H, and the energies' basis on other atoms.", "energies": "Single points on those structures, each with a search for lower electronic states, in x2c-TZVPPall (quadruple zeta from K on) with added diffuse functions, and with no counterpoise correction. Open shells are unrestricted, and so is a singlet where that lowers it. Each species has the spin that is lowest in ωB97M-V, which is the main method. ωB97M(2) is a double hybrid.", "CCSD(T)": "On restricted Hartree–Fock orbitals, in x2c-TZVPPall, plus MP2's change on going to x2c-QZVPPall with added diffuse functions. Hf to Hg instead have cc-pwCVTZ-PP and cc-pwCVQZ-PP, with core potentials. The valence is correlated, with any shells just under it, and the rest is frozen. It isn't extrapolated to a complete basis.", "thermal_terms": "An ideal gas at 1 bar, of rigid rotors with PBE0-D3(BJ)'s unscaled harmonic vibrations. The entropy of modes under about 100 cm⁻¹ is damped by Grimme's formula. Only one conformer counts, so entropies and free energies of floppy molecules are rough. All the methods share these terms, and the spin–orbit shift.", "charges_and_bond_orders": "Intrinsic charges and spin populations come from the DFT code's own form of intrinsic atomic orbitals, and bond orders are Wiberg–Mayer indices in similar orbitals.", "spin_orbit_coupling": "Only degenerate radicals' first-order lowering is counted, from their PBE0 orbitals, or for a free atom from the DFT code's built-in PBE atom."}, "check_against_measurements": "This reaction counts as unchecked, as the check had too few cases like it. On 30 measured exchange enthalpies (nearly all the mean, per ligand, of replacing all of a centre's halides, methyls or hydrides with HF or water), ωB97M-V is off by a mean of 5 kJ/mol (11%), and passes the marks that were set beforehand.", "check_of_the_search": "Of 139 random reactions that were searched again, with 2.5 times the effort and other random starts, 0 of 263 species and 2 of 32 saddles came out over 4 kJ/mol lower. The largest fall in a barrier was 41 kJ/mol (13%). The reaction enthalpies moved by a mean of 0.1 kJ/mol (0.04%). That leaves out 1 whose repeat hadn't ended.", "products_less_reactants": {"enthalpy_at_298_K_kJ_per_mol": {"ωB97M-V": 58.2, "PBE0-D3(BJ)": 55.5, "r²SCAN-D4": 56.8, "ωB97M(2)": 63.8, "CCSD(T)": 75.2}, "agreement": "The 5 values agree on its sign. They span 20 kJ/mol, or 34% of ωB97M-V's.", "its_parts_kJ_per_mol": {"ωB97M-V electronic energy": 56.3, "spin–orbit shift": 0.0, "PBE0-D3(BJ) zero-point energy": 6.9, "heating to 298 K": -5.0}, "PBE0-D3(BJ)_entropy_at_298_K_J_per_mol_K": 60, "ωB97M-V_Gibbs_energy_at_1_bar_kJ_per_mol": {"298 K": 40, "500 K": 27, "700 K": 15}, "D3(BJ)_dispersion's_part_of_PBE0's_value_kJ_per_mol": 8.1}, "barrier": {"path": "One step, in the reactant's spin, in which one molecule of the co-reactant binds to the centre, and passes a hydrogen to the leaving ligand's donor atom. No other mechanism was searched, and one may be faster. Any complex of the two reactants isn't calculated here. Where a Lewis acid meets a base such as NH3 or H2O, the barrier from their complex can be higher by 100 kJ/mol or more.", "search": "It's the lowest found in 24 tries with the learned potential OrbMol-v2, refined in PBE0-D3(BJ). Only the potential's own saddle, which lies close by, was followed downhill to both sides.", "check_against_measurements": "This kind of step is unchecked, as the check had no such case. A check on 9 measured activation energies (of β-hydride elimination from alkyls of B, Al and Ga, and of the decay of SiH4, Si2H6 and GeH4) missed its marks, as only 5 gave a saddle in PBE0. With ωB97M-V added for such saddles, 9 of the same cases give one, and ωB97M-V is off by a mean of 10 kJ/mol (6.3%), and most on Si2H6, whose saddle lies under its products. Its changes between like molecules are 83% off, and too few are clear for a verdict.", "notes": ["In enthalpy the saddle lies below the separate products, so parting those takes more than this barrier."], "from_the_separate_reactants_to_the_saddle_without_tunnelling": {"enthalpy_at_298_K_kJ_per_mol": {"ωB97M-V": 5.2, "PBE0-D3(BJ)": 3.2, "r²SCAN-D4": -3.8, "ωB97M(2)": 11.6, "CCSD(T)": 11.0}, "agreement": "The 5 values leave its sign open, as at least one is within 4 kJ/mol of zero. They span 15 kJ/mol, or 293% of ωB97M-V's.", "its_parts_kJ_per_mol": {"ωB97M-V electronic energy": 6.2, "spin–orbit shift": 0.0, "PBE0-D3(BJ) zero-point energy": 4.1, "heating to 298 K": -5.0}, "PBE0-D3(BJ)_entropy_at_298_K_J_per_mol_K": -130, "ωB97M-V_Gibbs_energy_at_1_bar_kJ_per_mol": {"298 K": 44, "500 K": 72, "700 K": 100}, "D3(BJ)_dispersion's_part_of_PBE0's_value_kJ_per_mol": -5.5}, "saddle_in_PBE0-D3(BJ)": {"imaginary_wavenumber_cm⁻¹": 109, "breaking": [{"bond": "F–H", "length_Å": 1.015, "order": 0.5}, {"bond": "Zn–O", "length_Å": 2.551, "order": 0.04}], "forming": [{"bond": "O–H", "length_Å": 1.359, "order": 0.28}, {"bond": "Zn–F", "length_Å": 2.094, "order": 0.11}], "moving_hydrogen's_intrinsic_charge_e": 0.43, "centre's_intrinsic_charge_e": 1.55, "atoms_Å": "Zn 0.000 0.000 0.000; C -2.889 -2.632 1.486; C -2.116 -1.369 1.257; O -1.170 -1.467 0.415; C -2.478 -0.215 1.957; C -1.867 1.042 1.850; C -2.391 2.176 2.677; O -0.888 1.327 1.101; H -2.203 -3.408 1.832; H -3.303 -2.973 0.535; H -3.692 -2.507 2.209; H -3.308 -0.299 2.643; H -2.675 2.997 2.015; H -3.242 1.891 3.291; H -1.588 2.547 3.317; C 2.817 -3.052 -2.285; C 2.086 -1.805 -1.886; O 1.738 -1.743 -0.669; C 1.830 -0.838 -2.863; C 1.054 0.319 -2.737; C 0.921 1.220 -3.929; O 0.416 0.708 -1.716; H 3.716 -3.149 -1.673; H 2.184 -3.912 -2.058; H 3.088 -3.068 -3.339; H 2.243 -1.025 -3.843; H 1.272 2.217 -3.655; H 1.479 0.863 -4.791; H -0.135 1.314 -4.189; F 1.876 -0.043 0.929; H 2.021 -0.788 0.255"}}, "rates": {"method": "Transition-state theory for this one path, with no tunnelling or recrossing, for a free precursor molecule in 100 Pa of the co-reactant. It's capped where the step or its reverse would outrun the collisions of hard spheres 5 Å across. Where the two bind by over about 90 kJ/mol, most of the precursor can be held as their complex, and reacts more slowly than this. It's the forward rate alone, in the high-pressure limit, so a small molecule at a reactor's pressure can be far slower, and a surface far faster. The rates aren't checked against measurements, and an error of 10 kJ/mol changes one 8-fold at 300 °C. The methods share their entropies, whose error can be tenfold too, and isn't in the spread.", "200 °C": {"log10_of_the_rate_per_s": {"ωB97M-V": 2.5, "PBE0-D3(BJ)": 2.7, "r²SCAN-D4": 3.5, "ωB97M(2)": 1.8, "CCSD(T)": 1.6}, "spread_across_methods_in_powers_of_ten": 1.9, "in_ωB97M-V": {"set_by": "the saddle", "ΔH_kJ_per_mol": 4, "log10_of_the_prefactor_of_exp(−ΔH/RT)_per_s": 2.9}}, "300 °C": {"log10_of_the_rate_per_s": {"ωB97M-V": 2.6, "PBE0-D3(BJ)": 2.8, "r²SCAN-D4": 3.4, "ωB97M(2)": 2.0, "CCSD(T)": 2.1}, "spread_across_methods_in_powers_of_ten": 1.4, "in_ωB97M-V": {"set_by": "the saddle", "ΔH_kJ_per_mol": 3, "log10_of_the_prefactor_of_exp(−ΔH/RT)_per_s": 2.9}}, "400 °C": {"log10_of_the_rate_per_s": {"ωB97M-V": 2.7, "PBE0-D3(BJ)": 2.8, "r²SCAN-D4": 3.4, "ωB97M(2)": 2.2, "CCSD(T)": 2.2}, "spread_across_methods_in_powers_of_ten": 1.2, "in_ωB97M-V": {"set_by": "the saddle", "ΔH_kJ_per_mol": 3, "log10_of_the_prefactor_of_exp(−ΔH/RT)_per_s": 2.9}}}, "species": [{"species": "Zn(acac)2", "name": "bis(acetylacetonato)zinc", "formula": "C10H14O4Zn", "spin": "singlet", "starts_relaxed": {"by the learned potential": 32, "by DFT, until clearly higher": 1}, "in_PBE0-D3(BJ)": {"bonds_to_the_centre": [{"ligand": "acac", "count": 2, "binds": "by 2 of its 2 possible donor atoms", "distances_Å": {"Zn–O": [1.937, 1.938]}, "sum_of_those_bonds'_orders": 0.42, "ligand's_intrinsic_charge_e": -0.77}], "angles_degrees": {"O–Zn–O": [97, 116]}, "centre's_charge_e": {"intrinsic": 1.53, "Bader": 1.39}, "dipole_moment_D": 0.0, "highest_filled_level_eV": -6.66, "orbital_gap_eV": 5.4, "zero_point_energy_kJ_per_mol": 592.5, "entropy_at_298_K_J_per_mol_K": 556, "strongest_harmonic_infrared_bands_[cm⁻¹,km/mol]": [[1449, 467], [1474, 150], [1509, 410], [1575, 941], [1645, 1249]], "atoms_Å": "Zn 0.000 0.000 0.000; C -3.290 -1.869 1.816; C -2.188 -0.886 1.556; O -1.479 -1.131 0.536; C -2.027 0.196 2.430; C -1.056 1.200 2.333; C -1.033 2.287 3.365; O -0.166 1.290 1.436; H -2.858 -2.865 1.930; H -3.947 -1.903 0.944; H -3.874 -1.622 2.700; H -2.718 0.263 3.258; H -1.147 3.251 2.867; H -1.812 2.171 4.115; H -0.056 2.292 3.852; C 3.704 -1.571 -1.196; C 2.396 -0.840 -1.245; O 1.721 -0.873 -0.173; C 2.026 -0.195 -2.431; C 0.846 0.528 -2.646; C 0.616 1.155 -3.988; O -0.078 0.715 -1.800; H 4.316 -1.150 -0.395; H 3.518 -2.616 -0.940; H 4.250 -1.519 -2.135; H 2.716 -0.262 -3.259; H 0.484 2.231 -3.859; H 1.431 0.969 -4.685; H -0.316 0.767 -4.406"}}, {"species": "HF", "name": "hydrogen fluoride", "formula": "HF", "smiles": "F", "spin": "singlet"}, {"species": "ZnF(acac)", "name": "(acetylacetonato)fluorozinc", "formula": "C5H7FO2Zn", "spin": "singlet", "starts_relaxed": {"by the learned potential": 24, "by DFT, until clearly higher": 1}, "in_PBE0-D3(BJ)": {"bonds_to_the_centre": [{"ligand": "F", "count": 1, "distances_Å": {"Zn–F": 1.76}, "bond_order": 0.35, "relaxed_force_constant_N_per_m": 363, "ligand's_intrinsic_charge_e": -0.81}, {"ligand": "acac", "count": 1, "binds": "by 2 of its 2 possible donor atoms", "distances_Å": {"Zn–O": [1.91, 1.91]}, "sum_of_those_bonds'_orders": 0.47, "ligand's_intrinsic_charge_e": -0.74}], "angles_degrees": {"F–Zn–O": [131], "O–Zn–O": [97]}, "centre's_charge_e": {"intrinsic": 1.54, "Bader": 1.38}, "dipole_moment_D": 6.14, "highest_filled_level_eV": -7.42, "orbital_gap_eV": 5.55, "zero_point_energy_kJ_per_mol": 301.4, "entropy_at_298_K_J_per_mol_K": 422, "strongest_harmonic_infrared_bands_[cm⁻¹,km/mol]": [[646, 95], [1440, 305], [1495, 103], [1580, 525], [1646, 473]], "atoms_Å": "Zn 0.000 0.000 0.000; F -1.295 -0.618 1.020; C 0.868 2.748 -3.016; C 1.057 1.668 -1.999; O 0.011 1.353 -1.348; C 2.322 1.094 -1.835; C 2.651 0.081 -0.930; C 4.057 -0.427 -0.876; O 1.847 -0.475 -0.116; H 1.788 2.993 -3.542; H 0.480 3.639 -2.520; H 0.110 2.429 -3.735; H 3.116 1.468 -2.464; H 4.054 -1.502 -1.062; H 4.448 -0.279 0.133; H 4.707 0.067 -1.594"}}, {"species": "Hacac", "name": "acetylacetone (enol)", "formula": "C5H8O2", "smiles": "CC(=O)/C=C(/C)O", "spin": "singlet"}], "run_times": ["search over shapes, conformers and spins, with the learned potential OrbMol-v2, 4 runs (2 to 29 atoms): 10 to 262 s each on 4 vCPUs (AMD EPYC).", "PBE0-D3(BJ) relaxations and vibrations, in the DFT code (29 atoms): 352 s on 16 vCPUs (AMD EPYC).", "single points in four functionals, with PBE0's charges and bond orders, in the DFT code, 2 runs (29 to 31 atoms): 192 to 213 s each on 16 vCPUs (AMD EPYC).", "PBE0-D3(BJ) relaxations and vibrations, in the DFT code, 2 runs (2 to 15 atoms): 4 to 47 s each on 4 vCPUs (AMD EPYC).", "single points in four functionals, with PBE0's charges and bond orders, in the DFT code, 2 runs (2 to 15 atoms): 9 to 66 s each on 4 vCPUs (AMD EPYC).", "PBE0-D3(BJ) relaxations and vibrations, in the DFT code (16 atoms): 171 s on 8 vCPUs (Intel Xeon).", "single points in four functionals, with PBE0's charges and bond orders, in the DFT code (16 atoms): 127 s on 8 vCPUs (AMD EPYC).", "CCSD(T) in a triple-zeta basis, and MP2 in a quadruple-zeta one, in the DFT code, 2 runs (29 to 31 atoms): 56 to 84 s each on one H200.", "CCSD(T) in a triple-zeta basis, and MP2 in a quadruple-zeta one, in the DFT code (2 atoms): 3 s on 4 vCPUs (AMD EPYC).", "CCSD(T) in a triple-zeta basis, and MP2 in a quadruple-zeta one, in the DFT code, 2 runs (15 to 16 atoms): 54 to 506 s each on 16 vCPUs (AMD EPYC).", "search for the saddle point, with the learned potential OrbMol-v2 (31 atoms): 645 s on 4 vCPUs (AMD EPYC).", "PBE0-D3(BJ) saddle search and vibrations, in the DFT code (31 atoms): 270 s on 16 vCPUs (AMD EPYC)."]}